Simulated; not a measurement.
{"formula": "BaNiSn2", "space_group": "R-3m", "property": "optical response and colour of a metal", "method": {"name": "r²SCAN", "program": "dft", "known_error": "In our tests on 21 metals, its reflectance near 633 nm missed the measured one by 4 percentage points in the median, but by 19 to 28 in copper, TiN and AuAl₂, and in an earlier test by 38 in VN."}, "notes": ["The spectrum is that of independent particles, without local fields or spin–orbit coupling. The free electrons' damping isn't calculated, but taken as 0.1 eV. The transitions between bands are smeared by 0.1 eV, and their lifetimes, which would smooth peaks and dips, are left out.", "A reflectance is a flat surface's at normal incidence, and the colour is that of its mirror reflection in daylight. They and ε are means over polarisations. The film is free-standing and has that mean ε, and the sunlight is AM1.5G. The sphere is far smaller than the wavelength, and a value for a range is a mean over photon energy. The dip is the lowest clear local minimum from 390 to 750 nm, and its place is only rough.", "The lowest plasmon is taken as the first energy at which ε₁ rises through zero with an ε₂ under 2, or under 5 if that zero is sharp. The strongest peak of energy loss can lie far higher. Over 8 eV ε₁ often grazes zero, so the plasmon can be many eV wide, and another zero could have counted. Its energy hasn't been tested against measurement."], "caution": "The crystal's structure or ground state is in some doubt; see the notes after the results.", "values": {"unscreened_plasma_energy_of_free_electrons_eV": 3.99, "least_unscreened_plasma_energy_over_polarisations_eV": 2.79, "polarisation_of_plasmon_and_onset": "across c", "lowest_plasmon_eV": 11.39, "interband_onset_eV": null, "reflectance_percent": {"450 nm": 42, "550 nm": 36, "633 nm": 35, "650 nm": 36}, "permittivity_at_633_nm": {"ε1": 3.9, "ε2": 8.4}, "dip_in_reflectance": {"wavelength_nm": 600, "reflectance_percent": 34}, "interband_ε2": {"0.5 eV": 19, "0.75 eV": 23, "1 eV": 15, "1.25 eV": 12, "1.5 eV": 11, "2 eV": 8.0, "3 eV": 11, "5 eV": 9.1}, "colour_CIELAB": {"L*": 67, "a*": -2, "b*": -6, "C*": 6}, "sunlight_absorbed_by_an_opaque_piece_percent": 54, "daylight_through_a_10_nm_film_percent": 40, "width_of_hyperbolic_range_eV": 0.0, "absorption_of_a_small_sphere_in_water_um2_per_um3": {"400 to 700 nm": 15, "700 to 1350 nm": 9.3}, "mean_interband_ε2_from_800_to_2500_nm": 17}, "structure": {"cell": {"a": 4.386, "c": 19.547}, "sites": [["Ba", "3a", 0, 0, 0], ["Ni", "3b", 0, 0, 0.5], ["Sn", "6c", 0, 0, 0.2098]], "relaxed_in": "r²SCAN", "starting_structure": "a calculated one from the Alexandria database"}, "ground_state": {"method": "r²SCAN", "program": "dft", "energy_above_hull_meV_per_atom": 53, "magnetic_order": "none"}, "notes_on_the_results": {"notes": ["The free electrons' plasma energy is 3.99 eV (4.5 across c and 2.8 along c). The plasmon is given for light polarised across c, where the crystal conducts best. That polarisation's ε₁ first rises through zero at 1.77 eV, but with an ε₂ of 11 that is too damped to count as a plasmon. The lowest zero that is sharp, or has little loss, is the plasmon at 11.39 eV.", "Up to 8 eV, the mean ε₂ of the transitions between bands has local peaks of 28 at 0.6 eV and 13 at 2.6 eV. For light polarised across c, the ε₂ of the transitions between bands is already over 1 at 0.3 eV, the lowest energy that is looked at, so no onset is given. A clear window, in which it stays under 1 just above the plasmon, is looked for only where the plasmon lies under 5 eV.", "At 633 nm, depending on the polarisation, it reflects 38% across c and 30% along c, a contrast of 8 points.", "Between 0.5 and 5 eV, a small sphere of it in water absorbs with its most prominent peak at 1.90 eV, where its cross-section for each volume is 14 μm² per μm³ and ε is 1.2 + 9.9i for the polarisation that absorbs most. By 5 eV that cross-section has risen further, to 58. The sphere's plasmon needs ε₁ near −3.5 and a small ε₂.", "From 0.89 eV to 1.77 eV, ε₁ is negative for one polarisation and positive for another, and that is the widest of several such stretches. But to count as hyperbolic it has to be larger in size than ε₂ in both, and no such range is 0.05 eV wide. Within that stretch it comes nearest at 1.17 eV, where ε is −6.9 + 16i across c and 3.8 + 9.1i along c.", "The remaining notes are on the crystal's structure and ground state.", "Another structure of this formula, one built by analogy with a form of SrNiSn₂, in space group Cmcm, lies 22 meV per atom below the crystal."]}, "run_times": {"this_property": ["r²SCAN single point with independent-particle optics (4 atoms, 675 k-points, 70 bands, k·p interpolation between the k-points): 43 s on 4 vCPUs (Intel Xeon)."]}}